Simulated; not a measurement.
{"formula": "Ca2Pt4GaGe3", "space_group": "P-4m2", "property": "orbital make-up of the electronic states", "method": {"name": "r²SCAN, with Löwdin's projections of the states", "program": "our DFT code", "known_error": "In our tests on 61 crystals, our DFT code and VASP agreed within 0.05 eV on a centre and 1 point on a share nine times in ten, but another choice of orbitals often changes a share by 10 to 60% of itself, and typically moves a centre by 0.1 eV, or by 0.3 for an early metal's d and 0.7 for a metal's p."}, "notes": ["Our DFT code projects the states on free atoms' orbitals, made orthogonal by Löwdin's method, and our own script averages over energy, so counts and shares are approximate.", "A shell's centre is the mean energy of the middle 80% of its filled states, over all its element's atoms, and its marks are the means around their 10% and 90% points. Its count includes its share of the bonds, so a formally empty shell has one too.", "Energies are from the Fermi level, and states are counted down to −12 eV, or −17 for Ga 4s, Ga 4p, Ge 4s and Ge 4p. A shell may have gaps between its marks, so its centre is a mean and needn't be a level. Weight in a distant band can pull a mark far out, and the centre too.", "Densities of states are of both spins, and are converged to about 5%, except beside narrow peaks and in dips. Those at the Fermi level are averaged over about 0.1 eV, so beside a steep edge they take in its tail.", "The rest of the states lies in shells that aren't named, such as most elements' outer s, or in no orbital, as between the atoms. Most metals' empty p shells aren't projected on, so their neighbours' counts and shares take in part of that weight.", "The empty d shell of Ca is projected on for the shares, and not for the counts.", "The d shell of Ca is wide enough to take in part of the neighbours' states, so its weight at the Fermi level can be too high.", "These states are calculated without spin–orbit coupling, which would split Pt 5d."], "values": {"filled_shells": {"Pt 5d": {"electrons_per_atom": 9.1, "centre_eV": -3.92, "lower_mark_eV": -5.8, "upper_mark_eV": -2.1}, "Ga 4s": {"electrons_per_atom": 1.3, "centre_eV": -6.82, "lower_mark_eV": -9.9, "upper_mark_eV": -1.6}, "Ga 4p": {"electrons_per_atom": 2.3, "centre_eV": -3.75, "lower_mark_eV": -8.9, "upper_mark_eV": -0.4}, "Ge 4s": {"electrons_per_atom": 1.5, "centre_eV": -9.3, "lower_mark_eV": -11.0, "upper_mark_eV": -2.5}, "Ge 4p": {"electrons_per_atom": 3.0, "centre_eV": -3.96, "lower_mark_eV": -6.6, "upper_mark_eV": -0.6}}, "states_at_the_fermi_level_per_eV_per_atom": 0.51, "mean_states_per_eV_per_atom_in_ranges_from_the_fermi_level": {"−1.5 to 0 eV": 0.41, "−0.3 to 0 eV": 0.52, "0 to 0.3 eV": 0.44, "0 to 1.5 eV": 0.38}, "shares_at_the_fermi_level_percent": {"Pt 5d": 35, "Ge 4p": 29, "Ca 3d": 15, "Ga 4p": 8, "Ge 4s": 2, "Ga 4s": 1, "the rest": 9}, "states_at_the_fermi_level_per_eV_per_atom_of_its_element": {"Ca 3d": 0.39, "Pt 5d": 0.45, "Ga 4s": 0.047, "Ga 4p": 0.42, "Ge 4s": 0.039, "Ge 4p": 0.49}}, "structure": {"cell": {"a": 4.223, "c": 10.45}, "sites": [["Ca", "2g", 0, 0.5, 0.2518], ["Pt", "1a", 0, 0, 0], ["Pt", "1b", 0.5, 0.5, 0], ["Pt", "2g", 0, 0.5, 0.6334], ["Ga", "1c", 0.5, 0.5, 0.5], ["Ge", "1d", 0, 0, 0.5], ["Ge", "2g", 0, 0.5, 0.8668]], "relaxed_in": "r²SCAN", "starting_structure": "a calculated one from the Alexandria database"}, "ground_state": {"method": "r²SCAN", "program": "our DFT code", "energy_above_hull_meV_per_atom": 3, "magnetic_order": "none"}, "notes_on_the_results": {"notes": ["Within 1.5 eV of the Fermi level the density of states, per eV and atom and averaged over about 0.1 eV, is highest (0.55) at −0.45 eV. Within 1.5 eV of the Fermi level it is lowest (0.26) at +1.40 eV."]}, "run_times": {"this_property": ["Our DFT code, r²SCAN single point with density of states, 2 runs (10 atoms, 324 k-points, 1,792-point k-mesh for the density of states): 33 to 35 s each on 16 vCPUs (AMD EPYC).", "Of these, the runs added for the analysis of the shells (methods run: r²SCAN) used 9.3 vCPU-minutes.", "Of these, the runs added for the analysis of the Fermi level (methods run: r²SCAN) used 8.8 vCPU-minutes.", "A calculation may also rest on runs that weren't added for it."]}}